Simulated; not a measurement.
{"formula": "C4H7K3O12P2", "space_group": "P-1", "property": "refractive index and optical absorption", "method": {"name": "r²SCAN+rVV10 by independent particles, moved to HSE06's gap, without excitons, local fields, phonons or spin–orbit coupling", "program": "dft", "known_error": "In our tests on 54 crystals with direct gaps over 1.2 eV, it missed the refractive index measured below the gap by 3% on average, while Abbe numbers were about a quarter too high, and absorption near the edge was often only half the measured."}, "notes": ["The onsets share the error of HSE06's gap. In our tests on 19 crystals other than halides to which it gave over 6 eV, HSE06 missed the measured gap, mostly an edge of absorption, by 0.65 eV on average, and was usually too narrow.", "Coordinates of k are in the reciprocal axes of the conventional cell.", "The remaining notes are on the crystal's structure and ground state.", "The gap in r²SCAN+rVV10 is typically 20 to 30% too narrow, by our tests."], "structure": {"cell": {"a": 8.464, "b": 8.869, "c": 9.807, "alpha": 113.42, "beta": 93.99, "gamma": 95.5}, "sites": [["K", "1a", 0, 0, 0], ["K", "1d", 0.5, 0, 0], ["K", "2i", 0.1738, 0.1804, 0.4479], ["K", "2i", 0.3295, 0.4409, 0.1866], ["H", "1g", 0, 0.5, 0.5], ["H", "1h", 0.5, 0.5, 0.5], ["H", "2i", 0.0657, 0.7841, 0.2623], ["H", "2i", 0.0834, 0.5024, 0.8967], ["H", "2i", 0.1949, 0.782, 0.528], ["H", "2i", 0.264, 0.5504, 0.831], ["H", "2i", 0.3759, 0.9109, 0.5478], ["H", "2i", 0.4464, 0.2537, 0.7808], ["C", "2i", 0.0513, 0.5948, 0.7285], ["C", "2i", 0.1495, 0.5914, 0.8621], ["C", "2i", 0.3065, 0.8435, 0.6013], ["C", "2i", 0.4019, 0.7129, 0.6144], ["P", "2i", 0.213, 0.1259, 0.7728], ["P", "2i", 0.2677, 0.792, 0.1387], ["O", "2i", 0.0422, 0.3022, 0.2562], ["O", "2i", 0.0581, 0.094, 0.6734], ["O", "2i", 0.0727, 0.4814, 0.6016], ["O", "2i", 0.1527, 0.7128, 0.2207], ["O", "2i", 0.1718, 0.7537, 0.9784], ["O", "2i", 0.2116, 0.2054, 0.9378], ["O", "2i", 0.2768, 0.9514, 0.7457], ["O", "2i", 0.2965, 0.9766, 0.2136], ["O", "2i", 0.34, 0.2188, 0.7123], ["O", "2i", 0.4081, 0.6955, 0.1099], ["O", "2i", 0.4321, 0.6078, 0.4862], ["O", "2i", 0.4452, 0.7117, 0.7361]], "relaxed_in": "r²SCAN+rVV10", "starting_structure": "a measured one from the Crystallography Open Database"}, "values": {"refractive_index_at_long_wavelengths": 1.52, "electronic_permittivity": 2.32, "refractive_index_at_589_nm": 1.53, "refractive_index_at_589_nm_by_polarisation": {"at 43° from a": 1.47, "at 43° from c": 1.55, "at 56° from c": 1.57}, "birefringence_at_long_wavelengths": 0.094, "birefringence_at_589_nm": 0.098, "abbe_number": 75, "onset_of_direct_absorption_at_1_per_μm_eV": 7.18, "onset_above_band_gap_eV": 0.31, "onset_of_direct_absorption_at_10_per_μm_eV": 7.84, "direct_absorption_at_589_nm_per_μm": 0, "efficiency_of_an_ideal_solar_cell_0.5_μm_thick_by_direct_absorption_percent": 0.0}, "ground_state": {"method": "r²SCAN+rVV10", "program": "dft", "energy_above_hull_meV_per_atom": 116, "magnetic_order": "none"}, "notes_on_the_results": {"notes": ["Every transition is moved up by 1.36 eV, which makes the least direct gap 6.90 eV, as in HSE06. The band gap in HSE06 is 6.87 eV, and without phonons nothing is absorbed between the two.", "The transition across r²SCAN+rVV10's least direct gap, at the zone-boundary point k = (0, 0.5, −0.5), is forbidden or nearly so: its Kane energy 2|p|²/m is under 0.01 eV. The first transition at that point whose mean Kane energy is 1 eV or more lies 1.29 eV higher.", "Some polarisation reaches 1 per μm at 7.05 eV, and at 7.20 eV all of them do, a spread of 0.15 eV. The first polarisation lies at 29° from c and the last at 47° from a, 28° apart. In between, the strongest absorption falls back to 1.1 per μm, at 7.13 eV.", "Up to 14 eV, the mean ε₂, smoothed by 0.1 eV, has peaks of 1.4 at 8.6 eV and 2.0 at 10.8 eV."]}, "run_times": {"this_property": ["HSE06 single point with band energies (56 atoms, 12 k-points, bands at 6 k-points): 36 s on 32 vCPUs (Intel Xeon).", "r²SCAN+rVV10 single point with independent-particle optics (56 atoms, 36 k-points, 293 bands, k·p interpolation between the k-points): 63 s on 16 vCPUs (AMD EPYC).", "r²SCAN+rVV10 single point with independent-particle optics (56 atoms, 36 k-points, 1 k-point for the optics, 106 empty bands): 54 s on 16 vCPUs (AMD EPYC).", "Together these used 50 vCPU-minutes."]}}